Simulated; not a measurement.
{"property": "hyperfine couplings of a paramagnetic defect, as ESR and ENDOR would see them", "host": "α-quartz SiO₂", "formula": "SiO2", "defect": "C on a site of Si next to Mg on a site of Si", "symbol": "C_Si–Mg_Si", "charge": -1, "spin_S": "1/2", "method": "Every coupling is calculated by DFT, and not measured, in the plane-wave PAW program VASP 6.6.1 (a patched build), with the tensors as in Szász, Hornos, Marsman and Gali (Phys. Rev. B 88, 075202). Each is under its method's name: the screened hybrid HSE06; DD-PBE0, an unscreened hybrid with a share of 1/ε∞ = 0.417 of exact exchange (with ε∞ from r²SCAN in our DFT code); the meta-GGA r²SCAN; or the GGA PBEsol. With less exact exchange a trapped carrier tends to spread further. The cell has 144 sites, on r²SCAN's lattice from our DFT code, with the Γ point alone, a cutoff of 405 eV and the PAW files C, Mg_pv, O and Si_GW. The starting structure and the spin came from an earlier search over sites, shapes and spins, in r²SCAN and HSE06 in our DFT code. HSE06 relaxed it at that spin, aiming at forces under 0.05 eV/Å. Each method was then made self-consistent at that one structure and spin, from HSE06's orbitals. The contact term includes VASP's perturbative term for the core's polarisation at C and O, which VASP finds with a GGA's potential in every method. It leaves out the frozen core's polarisation at Mg and Si. The calculation is scalar-relativistic, with no spin–orbit coupling, and so has no g shift and no orbital term. It has no vibrations either. Nuclear spins, moments and abundances are from EasySpin's table, after Stone (IAEA INDC(NDS)-0658 and 0650).", "lab_check": "For nuclei other than transition-metal guests' own, the method passed its check against 73 measured couplings of 45 centres: HSE06's median error in a coupling's size was 7%, with 65 within 30%. DD-PBE0's was 7%, r²SCAN's 10% and PBEsol's 19%. HSE06's median error in 16 measured quadrupole couplings' sizes was 8%, and 58 of 71 centres had the point group of their source's model. Signs weren't checked, and many of the measured values were read from abstracts or from others' tables. Another 8 measured centres have no finished calculation.", "known_error": "In tests in HSE06 on a few centres, the largest coupling of the atom with the most spin changed by up to 7% in a cell twice as large (5 centres, in SiC, AlN, Si₃N₄ and HfO₂), by up to 3% with a higher cutoff and finer grids (9 centres), and by under 1% when relaxed further (10). In the first two of those tests, weaker couplings changed by up to 11% and 6%. All of those were at the Γ point. For five more centres in smaller cells of InGaZnO₄, In₂O₃ and ZnO, three of them at a mean-value point, the higher cutoff and finer grids changed none by over 4%. In narrower gaps the spin reaches further, and the errors are larger: for Se⁺ in Si, in PBEsol, 512 sites on a mesh changed the nearest Si's coupling by about 20%, and a weaker one by over a factor of two. Each PAW file was tested on a few small radicals or free ions, against all-electron X2C in PySCF in the same functional, with the coupling's operator by our own code. Each isotope below has VASP's error in a for the worst test with s-like spin, and for the worst with pure p or d spin, whose a comes from polarisation alone, where there was such a test. Those errors are percentages of the all-electron HSE06 value, and a positive one lies on the side away from zero. With p or d spin, much of r²SCAN's and PBEsol's difference from HSE06 in a is this error in the core's treatment, so b and the atoms' spins compare the functionals more fairly. The field gradients weren't tested in that way. Quadrupole couplings of B, Zn, Ga, Ge and In may be somewhat off. Searching 61 defects again, with three times the random moves, found a lower state at 7 of their 183 stable charges (4%).", "definitions": "Couplings are for H = S·A·I, with the state's whole spin S, and include the sign of the isotope's magnetic moment. The isotropic part a is the contact term. The axial part b is half of the dipolar principal value of largest size, so an axial tensor has a + 2b along its axis and a − b across it. At g = 2, 28.0 MHz splits a line by 1 mT. Vzz is the electric field gradient's principal value of largest size, and η is |Vxx − Vyy|/|Vzz|. In the methods other than HSE06, b and Vzz are from the principal values whose axes lie nearest to HSE06's. An atom's spin is the net spin, in electrons, of all the space that is nearer to it than to any other atom, so a vacancy's is shared among its neighbours. The parts by angular momentum are those within its PAW sphere, which misses much of a diffuse orbital and can take in some of a neighbour's. Places are in Å from the defect's middle. They and the axes are in the Cartesian frame of the primitive cell below. A small v is a vacancy.", "structure_in_HSE06": {"in_words": "One Mg lies on a 4-fold site of Si, with 4 O at 1.87 to 2.00 Å. One C lies 0.80 Å from a 4-fold site of Si, with 3 O at 1.21 to 1.32 Å. Those two atoms are 3.11 Å apart.", "atoms_as_element_x_y_z_spin": ["Mg -1.36 0.13 0.74 0.00", "C 1.36 -0.13 -0.74 0.00", "O 0.55 -0.03 0.16 0.01", "O 1.08 -0.70 -1.89 0.00", "O 2.60 0.30 -0.61 0.00", "O -1.39 1.34 2.16 0.00", "O -1.98 -1.53 1.37 0.00", "O -2.35 0.79 -0.71 0.01", "O 0.51 2.06 -1.74 0.93"]}, "spin_on_all_atoms_by_element": {"HSE06": {"C": 0.0, "Mg": 0.0, "O": 1.0, "Si": 0.0}, "DD-PBE0": {"C": 0.0, "Mg": 0.0, "O": 1.0, "Si": 0.0}, "r²SCAN": {"C": 0.0, "Mg": 0.0, "O": 1.01, "Si": -0.01}, "PBEsol": {"C": 0.0, "Mg": 0.0, "O": 1.0, "Si": 0.0}}, "isotopes": {"¹³C": {"I": "1/2", "γ/2π_MHz/T": 10.708, "natural_abundance_percent": 1.07, "tests_on_radicals": {"with s-like spin": {"all_electron_a_in_HSE06_MHz": 288, "VASP's_error_percent": {"HSE06": 1, "r²SCAN": 9, "PBEsol": 5}}, "with pure p spin": {"all_electron_a_in_HSE06_MHz": 83.2, "VASP's_error_percent": {"HSE06": 5, "r²SCAN": 40, "PBEsol": 19}}, "VASP's_error_in_b_in_HSE06_percent": 3}}, "²⁵Mg": {"I": "5/2", "γ/2π_MHz/T": -2.608, "Q_barn": 0.199, "natural_abundance_percent": 10.0, "tests_on_radicals": {"with s-like spin": {"all_electron_a_in_HSE06_MHz": -177, "VASP's_error_percent": {"HSE06": 0, "r²SCAN": -6, "PBEsol": 0}}, "VASP's_error_in_b_in_HSE06_percent": 1}}, "¹⁷O": {"I": "5/2", "γ/2π_MHz/T": -5.774, "Q_barn": -0.0256, "natural_abundance_percent": 0.038, "tests_on_radicals": {"with s-like spin": {"all_electron_a_in_HSE06_MHz": -275, "VASP's_error_percent": {"HSE06": 3, "r²SCAN": 15, "PBEsol": 6}}, "with pure p spin": {"all_electron_a_in_HSE06_MHz": -58.8, "VASP's_error_percent": {"HSE06": 5, "r²SCAN": 69, "PBEsol": 19}}, "VASP's_error_in_b_in_HSE06_percent": 2}}, "²⁹Si": {"I": "1/2", "γ/2π_MHz/T": -8.465, "natural_abundance_percent": 4.6832, "tests_on_radicals": {"with s-like spin": {"all_electron_a_in_HSE06_MHz": -416, "VASP's_error_percent": {"HSE06": 1, "r²SCAN": -5, "PBEsol": 2}}, "with pure p spin": {"all_electron_a_in_HSE06_MHz": -145, "VASP's_error_percent": {"HSE06": 3, "r²SCAN": -15, "PBEsol": 8}}, "VASP's_error_in_b_in_HSE06_percent": -1}}}, "about_the_shells": "No symmetry was imposed on the runs. The approximate point group has those of the crystal's operations that keep the nearby atoms within 0.07 Å (0.2 Å in a flexible network, if its bonds match), and the main spins and their couplings within 15%, in HSE06 or on a mesh if one was run. Spins and tensors are averaged over it, since the supercell and its k-point often have less symmetry than the defect. Where they split like nuclei by more than that, the group found is too low. A shell is the nuclei of one element that lie about as far from the defect's middle and whose principal values match within about 5% of the largest, by symmetry or by chance. Its values are their mean, and its place, neighbours and axis are those of one of them. Only the defect's own atoms, those with the most spin and the most strongly coupled are given, and none that lies nearly as close to the defect's image in the next cell. The values are for one frozen structure, whose spin can be gathered on fewer atoms than ESR finds. A real centre that hops or tunnels between like distortions shows their average, and one on another of the host's sites may differ.", "approximate_point_group": "C1", "shells": [{"nucleus": "¹³C", "count": 1, "role": "the defect's own", "place_Å": "1.36 -0.13 -0.74", "from_the_nearest_atom_with_the_most_spin_Å": 2.55, "neighbours": "3 O at 1.21 to 1.32 Å", "spin_on_each_atom": {"HSE06": -0.001, "DD-PBE0": -0.002, "r²SCAN": -0.001, "PBEsol": -0.001}, "isotropic_a_MHz": {"HSE06": -0.18, "DD-PBE0": -0.18, "r²SCAN": -0.26, "PBEsol": -0.23}, "core's_part_of_a_in_HSE06_MHz": 0.07, "axial_b_MHz": {"HSE06": 0.92, "DD-PBE0": 0.94, "r²SCAN": 0.91, "PBEsol": 0.77}, "principal_values_in_HSE06_MHz": [1.67, -1.24, -0.97], "axis_of_b_in_HSE06": "-0.38 0.85 -0.37"}, {"nucleus": "²⁵Mg", "count": 1, "role": "the defect's own", "place_Å": "-1.36 0.13 0.74", "from_the_nearest_atom_with_the_most_spin_Å": 3.67, "neighbours": "4 O at 1.87 to 2.00 Å", "spin_on_each_atom": {"HSE06": 0.0, "DD-PBE0": 0.0, "r²SCAN": 0.0, "PBEsol": -0.001}, "isotropic_a_MHz": {"HSE06": 0.07, "DD-PBE0": 0.05, "r²SCAN": 0.14, "PBEsol": 0.53}, "axial_b_MHz": {"HSE06": -0.1, "DD-PBE0": -0.1, "r²SCAN": -0.09, "PBEsol": -0.08}, "principal_values_in_HSE06_MHz": [0.17, 0.16, -0.13], "axis_of_b_in_HSE06": "-0.49 -0.54 0.69", "quadrupole_coupling_eQVzz/h_MHz": {"HSE06": 12.6, "DD-PBE0": 12.7, "r²SCAN": 12.6, "PBEsol": 11.6}, "η_in_HSE06": 0.16}, {"nucleus": "¹⁷O", "count": 1, "role": "the one with the most spin in HSE06", "place_Å": "0.51 2.06 -1.74", "neighbours": "1 Si at 1.66 Å", "spin_on_each_atom": {"HSE06": 0.927, "DD-PBE0": 0.951, "r²SCAN": 0.893, "PBEsol": 0.743}, "spin_in_its_sphere_in_HSE06": {"s": 0.012, "p": 0.721}, "isotropic_a_MHz": {"HSE06": -39.4, "DD-PBE0": -49.8, "r²SCAN": -92.8}, "core's_part_of_a_in_HSE06_MHz": 113, "axial_b_MHz": {"HSE06": -135, "DD-PBE0": -138, "r²SCAN": -132, "PBEsol": -107}, "principal_values_in_HSE06_MHz": [-310, 96.8, 95.1], "axis_of_b_in_HSE06": "0.72 0.28 -0.63", "quadrupole_coupling_eQVzz/h_MHz": {"HSE06": -15.6, "DD-PBE0": -15.9, "r²SCAN": -15.0, "PBEsol": -11.7}, "η_in_HSE06": 0.47}, {"nucleus": "²⁹Si", "count": 1, "place_Å": "-0.57 2.60 -2.88", "from_the_nearest_atom_with_the_most_spin_Å": 1.66, "neighbours": "4 O at 1.60 to 1.66 Å", "spin_on_each_atom": {"HSE06": -0.003, "DD-PBE0": -0.002, "r²SCAN": -0.006, "PBEsol": -0.004}, "spin_in_its_sphere_in_HSE06": {"s": -0.004, "p": -0.008, "d": 0.003}, "isotropic_a_MHz": {"HSE06": 38.4, "DD-PBE0": 40.2, "r²SCAN": 40.1, "PBEsol": 35.2}, "axial_b_MHz": {"HSE06": -0.78, "DD-PBE0": -0.64, "r²SCAN": -0.62, "PBEsol": -0.68}, "principal_values_in_HSE06_MHz": [39.9, 38.5, 36.9]}, {"nucleus": "¹⁷O", "count": 1, "place_Å": "0.44 3.21 -3.99", "from_the_nearest_atom_with_the_most_spin_Å": 2.52, "neighbours": "2 Si at 1.61 to 1.62 Å", "spin_on_each_atom": {"HSE06": 0.043, "DD-PBE0": 0.031, "r²SCAN": 0.056, "PBEsol": 0.067}, "spin_in_its_sphere_in_HSE06": {"s": 0.002, "p": 0.038}, "isotropic_a_MHz": {"HSE06": -16.8, "DD-PBE0": -17.1, "r²SCAN": -20.0, "PBEsol": -13.6}, "core's_part_of_a_in_HSE06_MHz": 6.29, "axial_b_MHz": {"HSE06": -8.21, "DD-PBE0": -6.32, "r²SCAN": -10.5, "PBEsol": -11.4}, "principal_values_in_HSE06_MHz": [-33.2, -8.67, -8.49], "axis_of_b_in_HSE06": "0.48 -0.35 0.80", "quadrupole_coupling_eQVzz/h_MHz": {"HSE06": -5.23, "DD-PBE0": -5.4, "r²SCAN": -4.88, "PBEsol": -4.7}, "η_in_HSE06": 0.15}, {"nucleus": "²⁹Si", "count": 1, "place_Å": "-3.85 0.55 -1.08", "from_the_nearest_atom_with_the_most_spin_Å": 4.66, "neighbours": "4 O at 1.56 to 1.65 Å", "spin_on_each_atom": {"HSE06": 0.001, "DD-PBE0": 0.0, "r²SCAN": 0.001, "PBEsol": 0.002}, "isotropic_a_MHz": {"HSE06": -1.16, "DD-PBE0": -0.72, "r²SCAN": -1.76, "PBEsol": -0.34}, "axial_b_MHz": {"HSE06": -0.24, "DD-PBE0": -0.21, "r²SCAN": -0.36, "PBEsol": -0.59}, "principal_values_in_HSE06_MHz": [-1.65, -0.98, -0.85], "axis_of_b_in_HSE06": "0.96 0.12 0.25"}], "agreement_between_methods": {"about": "Each is against HSE06. The overlap is 1 − Σ|s − s′|/Σ(|s| + |s′|) over all atoms, and is 1 where their spins are the same. The counts and the mean are over the shells above that have a principal value of 5 MHz or more in HSE06, and the mean is of the changes' sizes, in the principal value whose axis lies nearest to that of HSE06's largest.", "DD-PBE0": {"overlap_of_the_atoms'_spins": 0.98, "shells_with_the_same_sign_of_a": "3 of 3", "same_strongest_shell": true, "mean_change_in_the_largest_principal_value_percent": 7}, "r²SCAN": {"overlap_of_the_atoms'_spins": 0.96, "shells_with_the_same_sign_of_a": "3 of 3", "same_strongest_shell": true, "mean_change_in_the_largest_principal_value_percent": 14}, "PBEsol": {"overlap_of_the_atoms'_spins": 0.82, "shells_with_the_same_sign_of_a": "3 of 3", "same_strongest_shell": true, "mean_change_in_the_largest_principal_value_percent": 14}}, "host_crystal": {"space_group": "P3_221", "primitive_cell_Å": ["4.9192 0.0000 0.0000", "-2.4596 4.2602 0.0000", "0.0000 0.0000 5.4160"], "supercell_matrix": [[-2, 1, 0], [-2, -3, 0], [2, 1, 2]], "nearest_image_Å": 13}, "run_times": ["a rough start in PBEsol or PBEsol+U, an HSE06 relaxation, and the couplings in HSE06 and then in the three other methods, in VASP (144 atoms): 8,418 s on 16 vCPUs (AMD EPYC)."]}